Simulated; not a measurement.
{"formula": "RbCu2TaSe4", "space_group": "Ama2", "property": "effective masses", "method": {"name": "r²SCAN+rVV10 without spin–orbit coupling or phonons, as the bare bands' conductivity masses, averaged over each edge's carriers at 300 K", "program": "The DFT code and BoltzTraP2 26.3.1", "known_error": "In our tests against HSE06 with spin–orbit coupling, r²SCAN's mean masses were 8% off for the electrons of 12 semiconductors and 13% off for the holes of nine, which were mostly too light."}, "notes": ["A carrier's mass is the harmonic mean over directions.", "The distance to the next band is the least at one k-point, among the states within 0.1 eV of the edge.", "Spin–orbit coupling on its heavy atoms can change the masses markedly.", "Coordinates of k are in the reciprocal axes of the conventional cell.", "The remaining notes are on the crystal's structure and ground state.", "r²SCAN+rVV10 puts Cu's and Ag's filled d levels too high, so such a compound's gap is typically 0.6 to 1.1 eV too narrow, and can close."], "caution": "Some of these results are doubtful; see the notes after them.", "structure": {"cell": {"a": 7.672, "b": 19.143, "c": 5.663}, "sites": [["Rb", "4b", 0.25, 0.1829, 0], ["Cu", "4a", 0, 0, 0.2634], ["Cu", "4b", 0.25, 0.3944, 0.247], ["Ta", "4b", 0.25, 0.392, 0.7472], ["Se", "4b", 0.25, 0.291, 0.4957], ["Se", "4b", 0.25, 0.4971, 0.4994], ["Se", "8c", 0.0067, 0.1062, 0.4959]], "relaxed_in": "r²SCAN+rVV10", "starting_structure": "a measured one from the Crystallography Open Database"}, "values": {"electron_mass_mₑ": 1.9, "electron_masses_by_direction_mₑ": {"along a": 1.1, "along c": 1.8, "along b": 9.1}, "electron_density_of_states_mass_mₑ": 3.8, "effective_density_of_conduction_states_at_300_K_per_cm3": 1.9e+20, "conduction_bottom_at": "near k = (0, 0, 0.44)", "distance_to_the_next_conduction_band_eV": 0.0, "hole_mass_mₑ": 1.3, "hole_masses_by_direction_mₑ": {"along a": 0.61, "along c": 2.8, "along b": 2.9}, "hole_density_of_states_mass_mₑ": 2.1, "effective_density_of_valence_states_at_300_K_per_cm3": 7.6e+19, "valence_top_at": "zone-boundary point k = (0, 1, 0)", "distance_to_the_next_valence_band_eV": 0.0}, "ground_state": {"method": "r²SCAN+rVV10", "program": "dft", "energy_above_hull_meV_per_atom": 0, "magnetic_order": "none"}, "notes_on_the_results": {"notes": ["HSE06 puts the conduction bottom at zone-boundary point k = (0, 1, 0), so the electrons' masses may differ from these."]}, "run_times": {"this_property": ["r²SCAN+rVV10 single point with band energies, 5 runs (16 atoms, 24 k-points): from 20 s (bands at 34 k-points) to 81 s (bands at 320 k-points) on 16 vCPUs (AMD EPYC), summing to 4.8 min.", "r²SCAN+rVV10 single point with band energies, 2 runs (16 atoms, 24 k-points): 25 s (bands at 1 k-point) and 31 s (bands at 14 k-points) on 4 vCPUs (AMD EPYC).", "BoltzTraP2, band interpolation and Boltzmann transport (16 atoms, 9 bands, 462 irreducible k-points): 15 s on 4 vCPUs (Intel Xeon).", "Together these used 82 vCPU-minutes."]}}